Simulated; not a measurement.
{"formula": "GdPd3", "space_group": "Pm-3m", "property": "the formation energy and the cohesive energy", "method": {"name": "the RPA on formation and cohesion, starting from the crystal as relaxed in r²SCAN", "program": "VASP 6.6.1", "as_run": ["VASP calculated the energy by the RPA, with exact exchange, on r²SCAN's orbitals, for the structure that r²SCAN relaxed, and moved no atom."], "by_quantity": ["formation energy: RPA"], "in_general": "Exact exchange plus correlation in the random-phase approximation (RPA), on r²SCAN's orbitals, for the relaxed crystal, its elements and most free atoms, without vibrations. It takes metals and magnets. In our tests it missed 41 measured formation enthalpies by 0.05 eV per atom on average, and r²SCAN by 0.07. Twelve light insulators' cohesive energies were 0.1 to 0.4 eV per atom below the measurements in Goldzak et al. (2022). VASP gives the exchange and correlation energies. In a second check, our DFT code repeats them for the crystal and most elements, but no free atom. Our own scripts combine and extrapolate runs with several cutoffs, k-meshes, boxes and frozen cores.", "caveats": ["In our two tests on magnetic alloys the RPA was no surer than r²SCAN: both came within 0.02 eV per atom of CoPt's measured formation enthalpy, and bound FePt about 0.1 too strongly.", "The error is judged from the changes with the k-mesh and from tests against a second program. It leaves out the RPA's own error.", "The RPA's orbitals, r²SCAN's and not PBEsol's, were chosen here partly because they matched measured energies and volumes slightly better, in tests that may have included this crystal."]}, "notes": ["VASP calculated the energy by the RPA, with exact exchange, on r²SCAN's orbitals, for the structure that r²SCAN relaxed, and moved no atom.", "In our two tests on magnetic alloys the RPA was no surer than r²SCAN: both came within 0.02 eV per atom of CoPt's measured formation enthalpy, and bound FePt about 0.1 too strongly.", "The error is judged from the changes with the k-mesh and from tests against a second program. It leaves out the RPA's own error. The calculations went as far as 54 k-points for GdPd₃, with reduced cutoffs on the finest mesh."], "caution": "Some of these results are doubtful; see the notes after them.", "values": {"formation_energy_by_the_RPA_in_eV_per_atom": -0.89, "cohesive_energy_by_the_RPA_in_eV_per_atom": null}, "structure": {"cell": {"a": 4.115}, "sites": [["Gd", "1a", 0, 0, 0], ["Pd", "3c", 0, 0.5, 0.5]], "relaxed_in": "r²SCAN", "starting_structure": "a measured one from the Crystallography Open Database"}, "notes_on_the_results": {"notes": ["Formation energy by the RPA: −0.89 ± 0.05 eV per atom, from ferromagnetic hcp Gd (space group P6_3/mmc) and fcc Pd (space group Fm-3m), whose energies were found beforehand. VASP has no atomic dataset made for the empty states of Eu, Gd or Yb, and the error has a rough allowance for that. In our tests on four of their compounds, none with trivalent Eu or Yb, two programs' RPA formation energies differed by up to 0.05 eV per atom. Solid Gd and Pd are as r²SCAN+rVV10 relaxed them.", "r²SCAN itself gives a formation energy of −0.852 eV per atom.", "There is no cohesive energy by the RPA, since this set-up has no energy for a free atom of Gd. r²SCAN itself gives a cohesive energy of 4.93 eV per atom.", "GdPd₃ was run with spin, in the magnetic order that it was relaxed in, and r²SCAN's orbitals give it up to 6.5 μB on an atom."], "on_the_method": {"caveats": ["VASP has no atomic dataset made for the empty states of Eu, Gd or Yb, and the error has a rough allowance for that. In our tests on four of their compounds, none with trivalent Eu or Yb, two programs' RPA formation energies differed by up to 0.05 eV per atom."], "uncertainty_of_the_calculation": {"formation energy": "0.05 eV per atom"}}}, "run_times": {"this_calculation": ["Choice of k-meshes: 1 s on 4 vCPUs (AMD EPYC).", "VASP, r²SCAN ground state, 2 runs (8 atoms, spin-polarised): 59 s (12 k-points) and 57 min (2,592 k-points) on 16 vCPUs (Intel Xeon).", "VASP, RPA@r²SCAN total energy with its ground state (8 atoms, 12 k-points, 540 eV cutoff, all bands, 360 eV response cutoff, spin-polarised): 3.5 h on 32 vCPUs (AMD EPYC).", "VASP, RPA@r²SCAN total energy at reduced cutoffs with its ground state, 3 runs (8 atoms, 400 eV cutoff, bands to 208 eV, 142 eV response cutoff, spin-polarised): from 13 min (12 k-points) to 70 min (54 k-points) on 32 vCPUs, summing to 2.0 h.", "Together these used 190 vCPU-hours."]}}